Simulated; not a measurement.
{"material": "GaN with Sc on 50% of the cation sites, with the dopants filling adjacent basal planes in turn, stress-free", "series": ["GaN with 24 Sc on cation sites, in a cell of 48 formula units, stress-free: the dopants' arrangement changes", "GaN with n Sc on cation sites, in a cell of 48 formula units, with the dopants filling adjacent basal planes in turn, stress-free: the number n changes"], "method": "Plane-wave PAW DFT in our DFT code, with static nuclei, in a neutral periodic cell of 48 formula units, Ga24Sc24N48. Structures were searched with the learned potential PET-MAD, which also proposed the steps, and relaxed on r²SCAN+rVV10's forces at the k-point (¼, ¼, ¼). Values in r²SCAN, PBEsol and LDA are each relaxed again in that functional, on its own lattice, and HSE06's are single points on the r²SCAN+rVV10 structures. Energies, gaps and charges are taken on four k-points that include Γ, after a search for lower electronic states, which also tries spin in the main method, and in the others if the gap is narrow. A gap is between the last filled and the first empty level there, a defect's included. The smooth cutoff is centred at 570 eV, or 510 eV in HSE06. The cell's size and c/a are free, and it keeps its hexagonal or cubic shape. Coordinations are Hoppe's effective ones, with their weighted bond lengths. The layered structure is the wurtzite's own cell, relaxed with each column's mean buckling held at zero, so it needn't be a minimum. Rock salt and zinc blende have a quasi-random arrangement of their own. Two cells' levels are lined up by the mean electrostatic potential at their N atoms. There is no vibrational, surface or interface energy.", "known_errors": ["The checks against measurements give mean differences, for r²SCAN+rVV10 unless another method is named. Our marks were set beforehand. A value's is in brackets, and changes between compositions or stresses have to be within 50% of their size, with 80% going the right way.", "The lattice constant a, against AlScN and GaScN films: 0.8% off on 13 values (mark 1%); the changes are 31% off; 9 of 9 go the right way. This met our marks.", "The ratio c/a, against AlScN, AlBN, GaScN and ZnMgO films: 0.9% off on 20 values (mark 1.5%); the changes are 33% off; 12 of 12 go the right way. This met our marks.", "The HSE06 gap, against AlScN, AlBN, AlYN and ZnMgO films: 12% off on 13 values (mark 10%); the changes are 39% off; 7 of 8 go the right way. This missed our marks.", "The dopant's share past which rock salt is lower than wurtzite, against where it first appears in films: 33% off on 4 values (mark 25%). This missed our marks. It's 49% against 35 to 40% in AlScN, 37% against 58% in ZnMgO, and 19% against 30% in AlCrN.", "Other dopants weren't checked, nor the effects of vacancies or strain.", "VASP's r²SCAN+rVV10 differs by 1% on 7 energies (of 339 meV per formula unit on average).", "In undoped crystals, on 33 energies (of 350 meV per formula unit on average), the differences from the RPA are 3% for r²SCAN+rVV10, 5% for r²SCAN, 9% for PBEsol, 6% for LDA and 4% for HSE06.", "A doped cell's stress-free phases are searched twice, the second time harder. So a lower form may remain.", "Another quasi-random arrangement of the dopants changed 36 energies between phases by 5% on average, and 27 meV per formula unit at most."], "energy_over_the_wurtzite_phase_meV_per_formula_unit": {"layered hexagonal (held flat)": {"r²SCAN+rVV10": 82.0, "r²SCAN": 96.9, "PBEsol": 70.4, "LDA": 61.5, "HSE06": 97.9, "methods_agree_on_the_sign": "yes"}, "rock salt": {"r²SCAN+rVV10": 94.2, "r²SCAN": 152.3, "PBEsol": 91.6, "LDA": 68.1, "HSE06": 156.5, "methods_agree_on_the_sign": "yes"}, "zinc blende": {"r²SCAN+rVV10": 57.9, "r²SCAN": 57.9, "PBEsol": 64.7, "LDA": 65.6, "HSE06": 63.9, "methods_agree_on_the_sign": "yes"}}, "lowest_of_these": {"r²SCAN+rVV10": "wurtzite", "r²SCAN": "wurtzite", "PBEsol": "wurtzite", "LDA": "wurtzite", "HSE06": "wurtzite"}, "changes": {"from": "GaN with Sc on 50% of the cation sites, stress-free", "the wurtzite phase's own energy, in meV per formula unit": {"r²SCAN+rVV10": 40.8, "r²SCAN": 38.2, "PBEsol": 27.9, "LDA": 31.1, "HSE06": 36.1, "methods_agree_on_the_sign": "yes"}, "the layered hexagonal (held flat) phase's energy over the wurtzite phase's, in meV per formula unit": {"r²SCAN+rVV10": 3.3, "r²SCAN": 6.3, "PBEsol": 6.1, "LDA": 3.9, "HSE06": 10.0, "methods_agree_on_the_sign": "yes"}, "the rock salt phase's energy over the wurtzite phase's, in meV per formula unit": {"r²SCAN+rVV10": -40.8, "r²SCAN": -38.3, "PBEsol": -27.9, "LDA": -31.1, "HSE06": -36.1, "methods_agree_on_the_sign": "yes"}, "the zinc blende phase's energy over the wurtzite phase's, in meV per formula unit": {"r²SCAN+rVV10": -40.8, "r²SCAN": -38.2, "PBEsol": -27.9, "LDA": -31.1, "HSE06": -36.1, "methods_agree_on_the_sign": "yes"}, "the wurtzite phase's gap, in eV": {"r²SCAN+rVV10": -0.24, "r²SCAN": -0.29, "PBEsol": -0.22, "LDA": -0.12, "HSE06": -0.26, "methods_agree_on_the_sign": "yes"}, "the wurtzite phase's last filled and first empty levels, in eV": {"HSE06": [-0.09, -0.36]}}, "phases": {"wurtzite": {"search": "PET-MAD relaxed 51 starts, of which 51 kept this phase, and r²SCAN+rVV10 refined 2.", "r²SCAN+rVV10": {"a_A": 3.336, "c_A": 5.309, "c_over_a": 1.591, "mean_u": 0.3834, "least_and_most_buckling_of_a_column_A": [0.62, 0.62], "volume_per_cation_site_A3": 25.59, "by_element": {"Sc": {"coordination": 4.0, "bond_A": 2.059, "bader_charge_e": 1.86}, "Ga": {"coordination": 4.0, "bond_A": 1.99, "bader_charge_e": 1.63}, "N": {"coordination": 4.0, "bond_A": 2.023, "bader_charge_e": -1.75}}}, "r²SCAN": {"a_A": 3.342, "c_A": 5.323}, "PBEsol": {"a_A": 3.333, "c_A": 5.3}, "LDA": {"a_A": 3.302, "c_A": 5.256}, "gap_eV": {"r²SCAN+rVV10": 2.83, "r²SCAN": 2.82, "PBEsol": 2.41, "LDA": 2.62, "HSE06": 3.59}}, "layered hexagonal (held flat)": {"r²SCAN+rVV10": {"a_A": 3.579, "c_A": 4.362, "c_over_a": 1.219, "mean_u": 0.5, "least_and_most_buckling_of_a_column_A": [0.0, 0.0], "volume_per_cation_site_A3": 24.2, "by_element": {"Sc": {"coordination": 4.7, "bond_A": 2.113, "bader_charge_e": 1.89}, "Ga": {"coordination": 4.9, "bond_A": 2.084, "bader_charge_e": 1.65}, "N": {"coordination": 4.8, "bond_A": 2.098, "bader_charge_e": -1.77}}}, "r²SCAN": {"a_A": 3.587, "c_A": 4.37}, "PBEsol": {"a_A": 3.575, "c_A": 4.353}, "LDA": {"a_A": 3.545, "c_A": 4.31}, "gap_eV": {"r²SCAN+rVV10": 2.44, "r²SCAN": 2.43, "PBEsol": 2.03, "LDA": 2.24, "HSE06": 3.18}, "last_filled_and_first_empty_levels'_shifts_from_the_wurtzite_phase_eV": {"HSE06": [0.57, 0.16]}}, "rock salt": {"search": "PET-MAD relaxed 51 starts, of which 51 kept this phase, and r²SCAN+rVV10 refined 2.", "r²SCAN+rVV10": {"a_A": 4.363, "volume_per_cation_site_A3": 20.76, "by_element": {"Ga": {"coordination": 5.9, "bond_A": 2.153, "bader_charge_e": 1.68}, "Sc": {"coordination": 6.0, "bond_A": 2.204, "bader_charge_e": 1.91}, "N": {"coordination": 5.9, "bond_A": 2.177, "bader_charge_e": -1.79}}}, "r²SCAN": {"a_A": 4.372}, "PBEsol": {"a_A": 4.358}, "LDA": {"a_A": 4.319}, "gap_eV": {"r²SCAN+rVV10": 1.73, "r²SCAN": 1.75, "PBEsol": 1.29, "LDA": 1.24, "HSE06": 2.51}, "last_filled_and_first_empty_levels'_shifts_from_the_wurtzite_phase_eV": {"HSE06": [0.76, -0.31]}}, "zinc blende": {"search": "PET-MAD relaxed 51 starts, of which 51 kept this phase, and r²SCAN+rVV10 refined 2.", "r²SCAN+rVV10": {"a_A": 4.677, "volume_per_cation_site_A3": 25.58, "by_element": {"Ga": {"coordination": 4.0, "bond_A": 1.972, "bader_charge_e": 1.6}, "Sc": {"coordination": 4.0, "bond_A": 2.081, "bader_charge_e": 1.87}, "N": {"coordination": 3.9, "bond_A": 2.019, "bader_charge_e": -1.74}}}, "r²SCAN": {"a_A": 4.687}, "PBEsol": {"a_A": 4.672}, "LDA": {"a_A": 4.63}, "gap_eV": {"r²SCAN+rVV10": 3.13, "r²SCAN": 3.15, "PBEsol": 2.71, "LDA": 2.72, "HSE06": 3.92}, "last_filled_and_first_empty_levels'_shifts_from_the_wurtzite_phase_eV": {"HSE06": [-0.2, 0.13]}}}, "r²SCAN+rVV10_structure_of_the_wurtzite_phase": {"cell_A": [[10.009, 0.0, 0.0], [0.0, 11.557, 0.0], [0.0, 0.0, 10.617]], "fractional_positions": {"Sc": "0.0000 0.0000 0.9899; 0.1666 0.2500 0.9899; 0.9999 0.1667 0.2550; 0.1665 0.4167 0.2549; 0.0000 0.5000 0.9899; 0.1667 0.7500 0.9899; 0.9998 0.6667 0.2550; 0.1665 0.9167 0.2549; 0.3333 0.0000 0.9899; 0.5000 0.2500 0.9899; 0.3332 0.1667 0.2550; 0.4999 0.4167 0.2550; 0.3333 0.5000 0.9899; 0.5000 0.7500 0.9899; 0.3332 0.6667 0.2549; 0.4998 0.9167 0.2550; 0.6667 0.0000 0.9899; 0.8333 0.2500 0.9899; 0.6665 0.1667 0.2550; 0.8332 0.4167 0.2550; 0.6667 0.5000 0.9899; 0.8333 0.7500 0.9899; 0.6665 0.6667 0.2550; 0.8332 0.9167 0.2549", "Ga": "0.0002 0.0000 0.5093; 0.1668 0.2500 0.5093; 0.0000 0.1667 0.7458; 0.1667 0.4167 0.7458; 0.0002 0.5000 0.5093; 0.1668 0.7500 0.5093; 0.0000 0.6667 0.7458; 0.1667 0.9167 0.7458; 0.3335 0.0000 0.5093; 0.5002 0.2500 0.5093; 0.3333 0.1666 0.7458; 0.5000 0.4166 0.7458; 0.3335 0.5000 0.5093; 0.5002 0.7500 0.5093; 0.3333 0.6666 0.7458; 0.5000 0.9166 0.7458; 0.6668 0.0000 0.5093; 0.8335 0.2500 0.5093; 0.6667 0.1667 0.7458; 0.8334 0.4167 0.7458; 0.6668 0.5000 0.5093; 0.8335 0.7500 0.5093; 0.6667 0.6666 0.7458; 0.8333 0.9167 0.7458", "N": "0.9998 0.0000 0.1887; 0.1665 0.2500 0.1887; 0.0001 0.1667 0.4557; 0.1668 0.4167 0.4557; 0.0001 0.0000 0.6941; 0.1668 0.2500 0.6941; 0.0000 0.1666 0.9284; 0.1666 0.4166 0.9284; 0.9998 0.5000 0.1887; 0.1665 0.7500 0.1887; 0.0001 0.6667 0.4557; 0.1668 0.9167 0.4557; 0.0001 0.5000 0.6941; 0.1668 0.7500 0.6941; 0.0000 0.6667 0.9284; 0.1666 0.9166 0.9284; 0.3332 0.0000 0.1887; 0.4998 0.2500 0.1887; 0.3334 0.1667 0.4557; 0.5001 0.4167 0.4557; 0.3334 0.0000 0.6941; 0.5001 0.2500 0.6941; 0.3333 0.1666 0.9284; 0.5000 0.4167 0.9284; 0.3332 0.5000 0.1887; 0.4998 0.7500 0.1887; 0.3334 0.6667 0.4557; 0.5001 0.9167 0.4557; 0.3334 0.5000 0.6941; 0.5001 0.7500 0.6941; 0.3333 0.6666 0.9284; 0.5000 0.9167 0.9284; 0.6665 0.0000 0.1887; 0.8331 0.2500 0.1887; 0.6668 0.1667 0.4557; 0.8334 0.4167 0.4557; 0.6668 0.0000 0.6941; 0.8334 0.2500 0.6941; 0.6666 0.1667 0.9284; 0.8333 0.4167 0.9284; 0.6665 0.5000 0.1887; 0.8331 0.7500 0.1887; 0.6668 0.6667 0.4557; 0.8334 0.9167 0.4557; 0.6668 0.5000 0.6941; 0.8334 0.7500 0.6941; 0.6666 0.6667 0.9284; 0.8333 0.9166 0.9284"}}, "run_times": ["one phase's search with PET-MAD, and its r²SCAN+rVV10 relaxations in our DFT code, 4 runs (96 atoms): 158 to 202 s each on 8 vCPUs (AMD EPYC).", "one phase's search with PET-MAD, and its r²SCAN+rVV10 relaxations in our DFT code, 2 runs (96 atoms): 131 to 150 s each on 4 vCPUs (AMD EPYC).", "one route's r²SCAN+rVV10 relaxations and elastic bands in our DFT code, with starts and steps from PET-MAD (96 atoms): 1,531 s on 8 vCPUs (Intel Xeon).", "r²SCAN+rVV10 single points in our DFT code, with a search for lower electronic states and Bader charges (96 atoms): 2,168 s on 8 vCPUs (Intel Xeon).", "the phases, bands and saddle relaxed again in r²SCAN, in our DFT code, with steps from PET-MAD (96 atoms): 1,082 s on 8 vCPUs (Intel Xeon).", "r²SCAN single points in our DFT code, with a search for lower electronic states (96 atoms): 503 s on 8 vCPUs (AMD EPYC).", "the phases, bands and saddle relaxed again in PBEsol, in our DFT code, with steps from PET-MAD (96 atoms): 765 s on 8 vCPUs (Intel Xeon).", "PBEsol single points in our DFT code, with a search for lower electronic states (96 atoms): 245 s on 8 vCPUs (Intel Xeon).", "the phases, bands and saddle relaxed again in LDA, in our DFT code, with steps from PET-MAD (96 atoms): 525 s on 8 vCPUs (AMD EPYC).", "LDA single points in our DFT code, with a search for lower electronic states (96 atoms): 227 s on 8 vCPUs (Intel Xeon).", "HSE06 single points in our DFT code, with a search for lower electronic states (96 atoms): 3,891 s on 16 vCPUs (Intel Xeon)."]}